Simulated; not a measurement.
{"formula": "Nb5RhIr4", "space_group": "P4/mmm", "property": "optical response and colour of a metal", "method": {"name": "r²SCAN", "program": "dft", "known_error": "In our tests on 21 metals, its reflectance near 633 nm missed the measured one by 4 percentage points in the median, but by 19 to 28 in copper, TiN and AuAl₂, and in an earlier test by 38 in VN."}, "notes": ["The spectrum is that of independent particles, without local fields or spin–orbit coupling. The free electrons' damping isn't calculated, but taken as 0.1 eV. The transitions between bands are smeared by 0.1 eV, and their lifetimes, which would smooth peaks and dips, are left out.", "A reflectance is a flat surface's at normal incidence, and the colour is that of its mirror reflection in daylight. They and ε are means over polarisations. The film is free-standing and has that mean ε, and the sunlight is AM1.5G. The sphere is far smaller than the wavelength, and a value for a range is a mean over photon energy.", "The lowest plasmon is taken as the first energy at which ε₁ rises through zero with an ε₂ under 2, or under 5 if that zero is sharp. The strongest peak of energy loss can lie far higher. Over 8 eV ε₁ often grazes zero, so the plasmon can be many eV wide, and another zero could have counted. Its energy hasn't been tested against measurement."], "values": {"unscreened_plasma_energy_of_free_electrons_eV": 7.33, "least_unscreened_plasma_energy_over_polarisations_eV": 6.7, "polarisation_of_plasmon_and_onset": "across c", "lowest_plasmon_eV": 13.2, "interband_onset_eV": null, "reflectance_percent": {"450 nm": 62, "550 nm": 58, "633 nm": 54, "650 nm": 53}, "permittivity_at_633_nm": {"ε1": 13, "ε2": 27}, "interband_ε2": {"0.5 eV": 45, "0.75 eV": 27, "1 eV": 17, "1.25 eV": 9.3, "1.5 eV": 9.5, "2 eV": 27, "3 eV": 25, "5 eV": 14}, "colour_CIELAB": {"L*": 80, "a*": -2, "b*": -4, "C*": 4}, "sunlight_absorbed_by_an_opaque_piece_percent": 36, "daylight_through_a_10_nm_film_percent": 13, "width_of_hyperbolic_range_eV": 0.0, "absorption_of_a_small_sphere_in_water_um2_per_um3": {"400 to 700 nm": 8.3, "700 to 1350 nm": 6.3}, "mean_interband_ε2_from_800_to_2500_nm": 19}, "structure": {"cell": {"a": 2.86, "c": 19.309}, "sites": [["Nb", "1a", 0, 0, 0], ["Nb", "2g", 0, 0, 0.2004], ["Nb", "2g", 0, 0, 0.4002], ["Rh", "1d", 0.5, 0.5, 0.5], ["Ir", "2h", 0.5, 0.5, 0.1], ["Ir", "2h", 0.5, 0.5, 0.301]], "relaxed_in": "r²SCAN", "starting_structure": "a calculated one from the Alexandria database"}, "ground_state": {"method": "r²SCAN", "program": "dft", "energy_above_hull_meV_per_atom": 14, "magnetic_order": "none"}, "notes_on_the_results": {"notes": ["The free electrons' plasma energy is 7.33 eV (7.6 across c and 6.7 along c). The plasmon is given for light polarised across c, where the crystal conducts best. That polarisation's ε₁ first rises through zero at 1.50 eV, but with an ε₂ of 11 that is too damped to count as a plasmon. The lowest zero that is sharp, or has little loss, is the plasmon at 13.20 eV.", "Up to 8 eV, the mean ε₂ of the transitions between bands has a local peak of 34 at 2.4 eV. For light polarised across c, the ε₂ of the transitions between bands is already over 1 at 0.3 eV, the lowest energy that is looked at, so no onset is given. A clear window, in which it stays under 1 just above the plasmon, is looked for only where the plasmon lies under 5 eV.", "At 633 nm, depending on the polarisation, it reflects 56% across c and 50% along c, a contrast of 6 points.", "Between 0.5 and 5 eV, a small sphere of it in water absorbs with its most prominent peak at 1.45 eV, where its cross-section for each volume is 14 μm² per μm³ and ε is −4.2 + 11i for the polarisation that absorbs most. By 5 eV that cross-section has risen further, to 40. The sphere's plasmon needs ε₁ near −3.5 and a small ε₂.", "From 3.11 eV to 4.51 eV, ε₁ is negative for one polarisation and positive for another, and that is the widest of several such stretches. But to count as hyperbolic it has to be larger in size than ε₂ in both, and no such range is 0.05 eV wide. Within that stretch it comes nearest at 3.60 eV, where ε is −6.1 + 17i across c and 3.4 + 18i along c."]}, "run_times": {"this_property": ["r²SCAN single point with independent-particle optics (10 atoms, 484 k-points, 242-point k-mesh for the optics, 178 bands, k·p interpolation between the k-points): 1.9 min on 4 vCPUs (AMD EPYC)."]}}